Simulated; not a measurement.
{"material": "amorphous Al₂O₃", "defect": "Sc in place of Al", "method": "These results are calculated by density functional theory, in the hybrid HSE06 unless a key names another functional. The film is modelled by 6 periodic cells, with no surface, which were chosen from 8 for a low energy and a wide gap. First the learned potential PET-MAD-S 1.6 quenched them from the melt at about 60 K/ps, with springs to keep hot anions from pairing. r²SCAN then aged each by keeping whichever of over 100 local disturbances lowered it, and r²SCAN+rVV10 relaxed it to zero stress. Plain r²SCAN then relaxed its atoms once more. Each site is a random Al atom of a cell. The film only relaxes about the defect, and isn't melted or annealed with it, so an impurity that was there during growth may be bonded otherwise. Our plane-wave PAW DFT code relaxed each charge at fixed volume and spin, first in r²SCAN (500 eV) from distorted starts and from the neighbouring charges' structures, and then in HSE06 (450 eV) from the best of those, at the k-point (¼, ¼, ¼), with Γ too for the band edges. Spin–orbit coupling and zero-point motion are left out. Charged cells have Kumagai and Oba's correction, and vertical levels that of Gake et al., both in our own code, with the film's dielectric constants from perturbation theory in r²SCAN, at Γ in one to three of its cells.", "known_error": "In our tests, mostly on vacancies, H and main-group guests in oxides and nitrides, a site's thermodynamic level in HSE06 moved by 0.05 eV in VASP at the same structures (root mean square), by 0.2 in a cell four times as large, and by 0.2 with 60% more starts, which moved a mean of six sites by 0.1. Most hardly moved, and a few by 1 eV or more. Those starts moved HSE06's vertical levels by 0.4 eV, and formation energies in both HSE06 and r²SCAN by 0.2, apart from two sites in Si₃N₄. Where we compared them, HSE06's gaps of such cells lay from about 1.5 eV under measured ones (SiO₂ and AlN) to about 1 over (Nb₂O₅), so whether a level near an edge is in a real film's gap isn't settled.", "check_against_measurements": "In HSE06, eleven vertical levels in amorphous oxides were 0.9 eV from measured absorption, photoemission and detrapping energies (root mean square), which misses our bar of 0.6, though an absorption also has the attraction that these leave out. The error in a change was 1.2 eV, against 2.1 for predicting none. HSE06's thermodynamic levels in two silicate glasses failed against redox potentials in melts: under 80% of pairs were in order, and changes were worse than predicting none. A melt compensates each charge and these cells don't, and the errors follow the defect's charge, by about 1 eV for each unit.", "definitions": "A level is the Fermi level at which two relaxed charges are equal in energy, whatever barrier lies between them. A vertical level keeps the atoms of its first charge, and has no attraction between electron and hole. Each method's edges are its own highest filled and lowest empty levels of the same cell with nothing added. They can be tail states, and they and the film's own traps can lie on the miscoordinated atoms that a fast quench leaves. U is the level at which a charge gains an electron less that at which it loses one. It is given only at sites where every carrier is on or beside the defect, and the spin on the Sc changes in both steps with no bond between anions made or broken, so its mean needn't be the difference of the mean levels. A carrier counts as spread if under about half of it lies in a sphere of 15 atoms' volume. So small a cell can't hold a shallow, hydrogen-like state. A state with no unpaired electron is spin-restricted. Each method has its own state of each charge, which is the lowest that it found, except that one with a spread carrier has to be 0.7 eV lower to count, and one with a carrier trapped elsewhere 0.5 eV. Charges that weren't tried can be lower, as the film itself can trap further carriers. A bond is any contact within 0.45 Å of the covalent radii's sum that no third atom bridges at over 80°. Formation energies have the Fermi level at the method's own valence edge, and exchange atoms with hcp Sc and fcc Al. They leave out what the glass itself gained, where undoing the defect shows a gain. If the Sc held all the change, its formal valence would be the charge plus 3. An atom's spin or share is that in its Voronoi cell.", "charges_tried": ["+1", "0", "−1"], "site": "2 of 6", "place_angstrom": [10.36, 4.73, 2.03], "bonds_of_the_Al_that_was_there_in_r2scan": "O at 1.77, O at 1.80, O at 1.85, O at 1.85, O at 1.96, O at 2.26 Å", "the_host_cells_atoms_by_number_of_bonds_in_r2scan": {"Al": {"4": 15, "5": 23, "6": 6}, "O": {"3": 53, "4": 13}}, "structure_before_relaxing_made_from_the_r2scan_host": {"lattice_angstrom": [[10.613, 0.201, -0.081], [0.205, 10.437, 0.081], [-0.082, 0.079, 10.507]], "positions_angstrom": {"Al1": [0.09, 1.56, 0.84], "Al2": [6.08, 9.12, 5.41], "Al3": [9.08, 7.19, 0.72], "Al4": [10.92, 10.19, 6.19], "Al5": [1.1, 4.56, 4.69], "Al6": [6.62, 8.23, 0.24], "Al7": [9.06, 8.56, 5.36], "Al8": [1.17, 6.33, 0.69], "Al9": [4.14, 3.89, 6.07], "Al10": [7.08, 5.2, 1.77], "Al11": [8.58, 2.74, 2.85], "Al12": [2.58, 0.48, 10.49], "Al13": [9.51, 4.34, 10.03], "Al14": [2.22, 7.5, 3.26], "Al15": [2.23, 0.08, 2.8], "Al16": [2.49, 2.92, 2.47], "Al17": [5.13, 1.25, 6.06], "Al18": [7.21, 7.86, 8.08], "Al19": [0.53, 5.56, 7.91], "Al20": [8.42, 10.6, 7.16], "Al21": [1.73, 3.21, 9.79], "Al22": [7.7, 0.56, 4.2], "Al23": [4.94, 3.39, 0.65], "Al24": [4.23, 6.46, 1.15], "Al25": [4.42, 6.78, 4.52], "Al26": [8.57, 10.39, 1.24], "Al27": [3.4, 0.84, 7.99], "Al28": [3.11, 9.39, 5.75], "Al29": [7.22, 7.48, 3.51], "Al30": [3.38, 5.25, 9.05], "Al31": [4.31, 8.61, 8.99], "Al32": [5.32, 0.55, 1.58], "Al33": [9.28, 2.84, 5.79], "Al34": [1.35, 7.0, 5.89], "Al35": [0.6, 8.96, 0.97], "Al36": [8.89, 1.88, 8.99], "Al37": [0.77, 8.59, 8.83], "Al38": [8.07, 4.79, 7.88], "Al39": [5.87, 0.5, 9.29], "Al40": [1.98, 2.05, 5.36], "Al41": [5.67, 2.74, 3.42], "Al42": [5.21, 6.2, 7.2], "Al43": [8.29, 5.3, 4.63], "O44": [8.32, 8.74, 7.01], "O45": [2.55, 9.13, 3.89], "O46": [5.61, 7.96, 4.1], "O47": [4.9, 7.86, 0.37], "O48": [7.68, 9.16, 4.2], "O49": [2.32, 1.61, 3.64], "O50": [1.3, 4.11, 2.92], "O51": [4.42, 4.56, 7.69], "O52": [2.65, 3.84, 5.13], "O53": [8.09, 3.51, 9.12], "O54": [4.93, 5.49, 5.53], "O55": [3.56, 0.18, 1.6], "O56": [6.92, 5.65, 3.52], "O57": [7.93, 7.68, 9.81], "O58": [6.89, 6.04, 7.9], "O59": [4.64, 10.19, 5.4], "O60": [0.76, 0.08, 1.77], "O61": [8.58, 7.0, 4.72], "O62": [9.1, 1.82, 7.19], "O63": [3.36, 1.94, 6.51], "O64": [9.35, 4.43, 3.54], "O65": [6.83, 9.94, 0.89], "O66": [7.57, 0.63, 8.7], "O67": [8.4, 4.39, 6.17], "O68": [5.33, 2.82, 5.15], "O69": [6.1, 9.01, 8.99], "O70": [10.71, 7.76, 10.08], "O71": [4.14, 6.87, 8.51], "O72": [3.13, 7.54, 5.64], "O73": [3.75, 6.57, 2.88], "O74": [10.49, 2.8, 9.6], "O75": [10.85, 8.54, 5.49], "O76": [1.85, 2.16, 0.93], "O77": [9.48, 8.92, 1.32], "O78": [8.15, 2.31, 4.53], "O79": [1.4, 6.33, 4.22], "O80": [1.78, 4.55, 8.55], "O81": [2.77, 6.14, 10.64], "O82": [0.5, 5.4, 6.19], "O83": [0.35, 2.83, 5.37], "O84": [1.73, 7.82, 1.67], "O85": [5.88, 7.9, 6.69], "O86": [1.59, 0.27, 5.76], "O87": [7.36, 7.29, 1.71], "O88": [10.36, 6.49, 1.81], "O89": [0.6, 4.6, 0.35], "O90": [8.48, 0.91, 2.59], "O91": [5.16, 1.19, 7.84], "O92": [9.6, 5.42, 8.55], "O93": [9.32, 0.88, 0.03], "O94": [9.36, 10.47, 5.44], "O95": [4.26, 3.12, 2.33], "O96": [1.21, 7.22, 7.77], "O97": [6.96, 3.41, 2.33], "O98": [9.81, 3.02, 1.61], "O99": [6.74, 0.37, 5.86], "O100": [2.28, 1.61, 9.1], "O101": [5.49, 5.13, 0.93], "O102": [5.94, 1.0, 3.18], "O103": [5.6, 1.76, 0.26], "O104": [8.56, 5.19, 0.74], "O105": [3.3, 9.5, 7.62], "O106": [3.5, 3.78, 10.14], "O107": [4.25, 10.33, 9.73], "O108": [1.6, 9.6, 10.1], "O109": [10.49, 9.99, 7.86], "Sc110": [10.36, 4.73, 2.03]}}, "gap_in_hse06_ev": 5.55, "gap_in_r2scan_ev": 4.45, "levels": [{"charges": "+1/0", "above_valence_edge_in_hse06_ev": 0.68, "below_conduction_edge_in_hse06_ev": 4.87, "above_valence_edge_in_r2scan_ev": -0.09, "notes_on_hse06": ["Here the spin changes on the atoms beside the Sc, and hardly on the Sc itself."]}, {"charges": "0/−1", "above_valence_edge_in_hse06_ev": 6.07, "below_conduction_edge_in_hse06_ev": -0.52, "above_valence_edge_in_r2scan_ev": 5.13, "notes_on_hse06": ["Here it lies above the conduction edge, so charge −1 is at best metastable."]}], "vertical_levels": [{"from_charge": "+1", "to_charge": "0", "above_valence_edge_in_hse06_ev": 2.73, "below_conduction_edge_in_hse06_ev": 2.82}, {"from_charge": "−1", "to_charge": "0", "above_valence_edge_in_hse06_ev": 4.12, "below_conduction_edge_in_hse06_ev": 1.43}], "states_in_hse06": [{"charge": "+1", "unpaired_electrons": 1, "carriers": "on or beside the defect", "lowest_of_the_charges_tried_at_fermi_levels": "below 0.68 eV", "formation_energy_in_r2scan_ev": -0.08, "correction_included_in_hse06_ev": 0.35, "bonds_of_the_added_Sc": "O at 1.93, O at 2.01, O at 2.01, O at 2.02, O at 2.10, O at 2.41, O at 2.69 Å", "atoms_with_most_spin": [{"atom": "O88", "spin": 0.82, "from_the_added_atom_angstrom": 2.0, "bonds": "Al at 1.83, Sc at 2.02 Å"}, {"atom": "O104", "spin": 0.13, "from_the_added_atom_angstrom": 2.4, "bonds": "Al at 1.81, Al at 1.88, Al at 2.00, Sc at 2.41 Å"}], "other_minima": [{"uncorrected_energy_over_this_in_hse06_ev": 0.62, "unpaired_electrons": 1, "carriers": "some trapped elsewhere in the film"}], "unpaired_electrons_tried_in_either_method": [1], "starts": {"HSE06": 4, "r²SCAN": 10}, "largest_force_ev_per_angstrom": 0.009, "relaxed_positions_of_atoms_that_moved_over_0.15_angstrom": {"Al1": [0.15, 1.72, 0.82], "Al3": [8.96, 7.34, 0.66], "Al5": [1.12, 4.43, 4.86], "Al8": [1.34, 6.42, 0.39], "Al12": [2.56, 0.27, 10.53], "Al13": [9.55, 4.42, 10.16], "Al21": [1.88, 3.11, 9.76], "Al43": [8.2, 5.3, 4.76], "O45": [2.46, 9.08, 3.78], "O50": [1.46, 4.05, 3.11], "O52": [2.67, 3.78, 5.31], "O53": [8.11, 3.58, 9.26], "O60": [0.98, 0.1, 1.5], "O61": [8.46, 7.0, 4.9], "O63": [3.31, 1.79, 6.56], "O64": [9.32, 4.32, 3.83], "O72": [3.02, 7.49, 5.51], "O74": [10.59, 2.97, 9.64], "O76": [1.86, 2.38, 0.99], "O77": [9.48, 9.04, 1.19], "O79": [1.19, 6.25, 4.19], "O84": [1.4, 7.57, 1.74], "O87": [7.2, 7.38, 1.68], "O88": [9.61, 6.83, 2.28], "O89": [0.51, 4.92, 0.49], "O100": [2.22, 1.45, 9.19], "O104": [8.59, 5.38, 0.82], "O108": [1.77, 9.27, 10.09], "Sc110": [10.44, 4.98, 2.3]}}, {"charge": "0", "unpaired_electrons": 0, "lowest_of_the_charges_tried_at_fermi_levels": "above 0.68 eV", "formation_energy_in_r2scan_ev": -0.17, "bonds_of_the_added_Sc": "O at 1.91, O at 1.96, O at 2.00, O at 2.05, O at 2.13, O at 2.30 Å", "other_minima": [{"uncorrected_energy_over_this_in_hse06_ev": 0.2, "unpaired_electrons": 0}], "unpaired_electrons_tried_in_either_method": [0], "starts": {"HSE06": 2, "r²SCAN": 9}, "largest_force_ev_per_angstrom": 0.043, "relaxed_positions_of_atoms_that_moved_over_0.15_angstrom": {"O50": [1.45, 4.06, 3.03], "O64": [9.25, 4.32, 3.73], "O88": [10.39, 6.71, 1.73], "Sc110": [10.37, 4.85, 2.15]}}, {"charge": "−1", "unpaired_electrons": 1, "carriers": "on or beside the defect", "formation_energy_in_r2scan_ev": 4.96, "correction_included_in_hse06_ev": 0.09, "bonds_of_the_added_Sc": "O at 1.95, O at 2.00, O at 2.01, O at 2.08, O at 2.27, O at 2.45 Å", "atoms_with_most_spin": [{"atom": "Sc110", "spin": 0.34}, {"atom": "Al5", "spin": 0.31, "from_the_added_atom_angstrom": 2.7, "bonds": "O at 1.77, O at 1.83, O at 1.84, O at 1.91, O at 2.27 Å"}], "other_minima": [{"uncorrected_energy_over_this_in_hse06_ev": 0.12, "unpaired_electrons": 1}], "unpaired_electrons_tried_in_either_method": [1], "starts": {"HSE06": 2, "r²SCAN": 8}, "largest_force_ev_per_angstrom": 0.04, "relaxed_positions_of_atoms_that_moved_over_0.15_angstrom": {"Al43": [8.12, 5.27, 4.67], "O50": [1.71, 4.22, 2.86], "O64": [8.94, 4.27, 3.56], "O79": [1.54, 6.42, 4.22], "O88": [10.4, 6.68, 1.73], "Sc110": [10.41, 4.81, 2.3]}}]}